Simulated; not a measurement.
{"material": "P6₃/mmc CrSb(0001) on Fm-3m Ir(111)", "family": "joints between two conductors", "design": {"substrate": "Ir", "film": "CrSb", "fit": 1}, "method": "One abrupt interface between two stoichiometric slabs in vacuum, at 0 K, with the film strained to the substrate. Indices are on the axes of each space group's standard setting. Each crystal was relaxed beforehand in r²SCAN+rVV10 in VASP. The learned potential PET-MAD ranked its faces and endings, and with D3 chose the arrangement, and but for magnetic metals and some other magnets set the film's thinning and inner displacements and each slab's far face, which DFT holds as they are. r²SCAN+rVV10 in our DFT code (PAW, 480 eV, dipole correction) relaxed up to 6 Å on each side of the interface, and the same atoms of each slab alone, for up to three pairs of endings. The values are those of the pair with the highest work of separation less the cost of its two cuts, which is the potential's less what the bare slabs gain in DFT.", "check_against_measurements": {"summary": "The works were compared with published values for 30 pairs. The 6 pairs of solid elements, whose values rest on estimated surface energies, were 0.27 J/m² off (root mean square), but the 24 of a metal on a carbide, nitride or boride, mostly measured as liquid drops and then raised by 28% (the median by which the solid metals' calculated surface energies exceed their liquids' measured surface tensions), were 1.3 J/m² too high on average, and their differences hardly beat predicting none (1.15 against 1.26 J/m²). The work functions of 41 faces, nearly all of elements, were 0.31 eV off, and 0.11 eV too low on average. Works between other compounds, and the distance, are unchecked. About a fifth of the library was added after this comparison: most of its magnets, ordered alloys and semimetals, every crystal of over 24 atoms, and those with Pr, Nd or a noble gas.", "properties": {"work of separation": {"bar": "missed, with an error in a change of 1.18 J/m², against a bar of 0.45 and 1.44 for predicting no change", "least_change_taken_as_resolved": "1.45 J/m²"}, "contact potential": {"bar": "missed, with an error in a change of 0.41 eV, against a bar of 0.30 and 0.82 for predicting no change", "least_change_taken_as_resolved": "0.45 eV"}}}, "warnings": ["r²SCAN often makes a magnetic metal's moments too large, as it may CrSb's.", "Nothing tests how far the two crystals would react in time, or whether this interface could be grown. Other faces, endings or oxygen contents can give very different values."], "substrate": {"formula": "Ir", "space_group": "Fm-3m", "lattice_lengths_A": [3.833, 3.833, 3.833], "face": "(111)", "cells_in_the_ending": 1, "outer_planes_before_relaxing": "Ir, Ir at 2.2 Å", "bare_work_function_eV": 5.62}, "film": {"formula": "CrSb", "space_group": "P6_3/mmc", "lattice_lengths_A": [4.161, 4.161, 5.501], "face": "(0001)", "cells_in_the_ending": 1, "outer_planes_before_relaxing": "Cr, Sb at 1.4 Å, Cr at 2.8 Å", "on_the_relaxed_bare_face": "each element's outermost atom lies at a depth of 0.0 Å for Cr and 1.3 Å for Sb", "space_group_note": "The group is that without the spins. The cell was relaxed in a magnetic order of lower symmetry.", "note": "The lattice lengths are the unstrained crystal's, and the bare levels the strained film's.", "bare_work_function_eV": 3.48}, "fit": "3 cells of CrSb(0001) on 7 of Ir(111), with [01-10] along [2-31], in 44.5 Å² and 72 atoms; the film is strained by −0.5% and −0.5% in the plane and +0.6% along its normal", "values": {"work_of_separation_J_per_m2": 3.55, "shortest_distance_across_A": 2.43, "contact_potential_eV": -2.14}, "standard_errors": {}, "definitions": {"work_of_separation_J_per_m2": "The energy to part the interface into two relaxed slabs, with the film still strained.", "shortest_distance_across_A": "The shortest distance between an atom of the substrate and one of the film.", "contact_potential_eV": "The film's work function less the substrate's, on the bare faces that join."}, "search": ["the learned potential PET-MAD, with D3's dispersion, relaxed 32 placings of 2 pairs of endings, and has a work of separation of 5.55 J/m² for this one", "CrSb ends, before relaxing and in one cell of its face, in Cr, Sb at 1.4 Å, Cr at 2.8 Å", "the potential has no spin, and was given V in place of Cr", "in the search, magnetic CrSb kept its bulk's structure throughout"], "other_endings": [], "bonding": "shortest distance across 2.43 Å (Cr–Ir, the film's atom first); contacts within 1.17 times their covalent radii and 0.7 Å of both atoms' shortest: Cr–Ir 27.0 per nm² at 2.43–2.98 Å, Sb–Ir 2.2 per nm² at 2.73 Å", "magnetism": ["bulk CrSb is antiferromagnetic, with 3.4 µB on Cr, which came lowest from 6 collinear starts in VASP's r²SCAN before it was relaxed, by 107 meV for each magnetic atom; longer and non-collinear orders weren't tried, and the real crystal's may differ", "in our DFT code's spheres, which differ from VASP's, its magnetic atoms nearest the interface have 2.9 µB on Cr, against 3.9 µB on Cr at the bare face; inside the slab they have 3.2 µB on Cr", "CrSb's cells are counted as magnetic ones, and its slab's moments needn't cancel", "with spins started as in the bulk, the joined cell has 6.4 µB, and its parts 12.2"], "moments_of_the_structures_atoms_bohr_magnetons": [-0.02, -0.0, 0.01, 0.03, -0.03, 0.04, -0.03, -0.02, 0.01, 0.0, -0.07, -0.19, -0.03, -0.02, 0.01, 0.0, -0.1, -0.15, -0.03, -0.0, 0.0, 0.0, -0.03, -0.14, -0.02, -0.0, 0.0, 0.03, -0.03, -0.19, -0.02, -0.02, 0.01, 0.03, -0.07, -0.15, -0.03, -0.02, 0.01, 0.03, -0.07, -0.19, -0.27, 3.16, 0.03, -3.25, -0.01, 3.21, 0.01, -3.15, 0.02, 2.87, -0.28, 3.16, 0.03, -3.25, -0.01, 3.21, 0.01, -3.15, -0.02, 2.88, -0.28, 3.16, 0.03, -3.25, -0.01, 3.21, 0.01, -3.15, 0.0, 2.87], "structure": {"cell_A": [[-1.355, 7.041, 0.0], [-5.42, -4.694, 0.0], [0.0, 0.0, 38.4]], "symbols": "Ir Ir Ir Ir Ir Ir Ir Ir Ir Ir Ir Ir Ir Ir Ir Ir Ir Ir Ir Ir Ir Ir Ir Ir Ir Ir Ir Ir Ir Ir Ir Ir Ir Ir Ir Ir Ir Ir Ir Ir Ir Ir Sb Cr Sb Cr Sb Cr Sb Cr Sb Cr Sb Cr Sb Cr Sb Cr Sb Cr Sb Cr Sb Cr Sb Cr Sb Cr Sb Cr Sb Cr", "substrate_atoms": 42, "positions_from_the_learned_potential_A": [[-2.71, -1.57, 6.5], [-4.06, -0.78, 8.67], [-4.07, -2.35, 10.87], [-2.72, -1.57, 13.1], [-4.06, -0.8, 15.34], [-4.06, -2.34, 18.03], [-4.06, 0.78, 6.5], [-5.42, 1.56, 8.67], [-5.42, 0.0, 10.87], [-4.05, 0.78, 13.1], [-5.39, 1.57, 15.24], [-5.48, 0.02, 17.42], [-1.35, 0.78, 6.5], [-2.71, 1.56, 8.67], [-2.71, 0.0, 10.87], [-1.36, 0.8, 13.1], [-2.71, 1.57, 15.4], [-2.69, 0.02, 17.68], [-2.71, 3.13, 6.5], [-4.06, 3.91, 8.67], [-4.07, 2.35, 10.87], [-2.72, 3.12, 13.1], [-4.09, 3.91, 15.34], [-4.06, 2.33, 17.68], [-5.42, 3.13, 6.5], [-5.42, -3.13, 8.67], [0.0, 0.0, 10.87], [-5.42, 3.14, 13.1], [-5.41, -3.11, 15.33], [-6.76, 2.29, 17.41], [-5.42, -1.57, 6.5], [-1.35, 3.91, 8.67], [-1.36, 2.35, 10.87], [-5.41, -1.57, 13.09], [-1.36, 3.88, 15.24], [-1.37, 2.36, 17.69], [-1.35, 5.48, 6.5], [-1.35, -0.78, 8.67], [-2.71, 4.69, 10.87], [-1.36, 5.48, 13.09], [-1.38, -0.76, 15.24], [-2.66, 4.74, 17.42], [-2.7, 1.56, 31.9], [-3.15, 3.9, 30.51], [-0.89, 3.12, 29.13], [-3.15, 3.9, 27.75], [-2.7, 1.56, 26.36], [-3.15, 3.9, 24.98], [-0.89, 3.12, 23.6], [-3.15, 3.9, 22.22], [-2.7, 1.56, 20.83], [-3.15, 3.9, 19.45], [-4.05, -2.35, 31.9], [-4.51, -0.01, 30.51], [-2.25, -0.79, 29.13], [-4.51, -0.01, 27.75], [-4.05, -2.35, 26.36], [-4.51, -0.01, 24.98], [-2.25, -0.79, 23.6], [-4.51, -0.01, 22.22], [-4.05, -2.35, 20.83], [-4.51, -0.01, 19.45], [-1.34, 5.47, 31.9], [-0.44, 0.77, 30.51], [-4.96, 2.34, 29.13], [-0.44, 0.77, 27.75], [-1.34, 5.47, 26.36], [-0.44, 0.77, 24.98], [-4.96, 2.34, 23.6], [-0.44, 0.77, 22.22], [-1.34, 5.47, 20.83], [-0.44, 0.77, 19.45]], "relaxed_positions_A": [[-2.71, -1.57, 6.5], [-4.06, -0.78, 8.67], [-4.07, -2.35, 10.87], [-2.71, -1.57, 13.1], [-4.06, -0.8, 15.32], [-4.07, -2.35, 17.96], [-4.06, 0.78, 6.5], [-5.42, 1.56, 8.67], [-5.42, 0.0, 10.87], [-4.05, 0.77, 13.09], [-5.4, 1.56, 15.26], [-5.46, -0.0, 17.43], [-1.35, 0.78, 6.5], [-2.71, 1.56, 8.67], [-2.71, 0.0, 10.87], [-1.35, 0.79, 13.09], [-2.71, 1.56, 15.36], [-2.67, 0.01, 17.55], [-2.71, 3.13, 6.5], [-4.06, 3.91, 8.67], [-4.07, 2.35, 10.87], [-2.72, 3.12, 13.09], [-4.08, 3.92, 15.32], [-4.08, 2.3, 17.55], [-5.42, 3.13, 6.5], [-5.42, -3.13, 8.67], [0.0, 0.0, 10.87], [-5.42, 3.13, 13.1], [-5.41, -3.13, 15.32], [-6.76, 2.31, 17.44], [-5.42, -1.57, 6.5], [-1.35, 3.91, 8.67], [-1.36, 2.35, 10.87], [-5.41, -1.57, 13.1], [-1.36, 3.9, 15.26], [-1.39, 2.37, 17.55], [-1.35, 5.48, 6.5], [-1.35, -0.78, 8.67], [-2.71, 4.69, 10.87], [-1.35, 5.48, 13.07], [-1.36, -0.77, 15.26], [-2.69, 4.73, 17.43], [-2.71, 1.56, 31.95], [-3.16, 3.91, 30.56], [-0.9, 3.13, 29.18], [-3.16, 3.91, 27.8], [-2.71, 1.56, 26.41], [-3.16, 3.91, 25.03], [-0.91, 3.12, 23.64], [-3.17, 3.97, 22.25], [-2.7, 1.56, 21.15], [-3.15, 3.63, 19.55], [-4.06, -2.35, 31.95], [-4.51, -0.0, 30.56], [-2.26, -0.78, 29.18], [-4.51, -0.0, 27.8], [-4.06, -2.35, 26.41], [-4.51, -0.0, 25.03], [-2.26, -0.77, 23.64], [-4.56, -0.04, 22.25], [-4.06, -2.34, 20.69], [-4.29, 0.16, 19.55], [-1.35, 5.48, 31.95], [-0.45, 0.78, 30.56], [-4.97, 2.35, 29.18], [-0.45, 0.78, 27.8], [-1.35, 5.48, 26.41], [-0.45, 0.78, 25.03], [-4.96, 2.34, 23.64], [-0.39, 0.76, 22.25], [-1.35, 5.48, 20.66], [-0.69, 0.91, 19.55]], "largest_force_eV_per_A": 0.077}, "run_times": ["structure search with the learned potential PET-MAD and D3 (72 atoms): 100 s on 16 vCPUs (Intel Xeon).", "r²SCAN+rVV10 relaxation of a slab in our DFT code, 3 runs (30 to 72 atoms): 72 to 876 s each on 16 vCPUs (AMD EPYC, Intel Xeon).", "r²SCAN+rVV10 single point of a slab in our DFT code (72 atoms): 246 s on 60 vCPUs (AMD EPYC).", "r²SCAN+rVV10 single point of a slab in our DFT code, 2 runs (30 to 42 atoms): 88 to 136 s each on 16 vCPUs (AMD EPYC, Intel Xeon)."]}